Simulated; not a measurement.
{"formula": "RbK2YV2O8", "space_group": "P-3m1", "property": "band gap under pressure", "method": {"name": "r²SCAN, from cells of slightly less and more volume with the shape and atoms relaxed, at 0 K", "program": "dft", "known_error": "In our tests of r²SCAN on nine mostly stiff crystals without moments, the gap's dE/d ln V was on average 1.0 eV from the measured one and its dE/dP 7 meV per GPa, though a soft crystal's error per GPa can be many times that."}, "notes": ["The remaining notes are on the crystal's structure and ground state.", "In a chromate or an alkali metal's vanadate, the gap in r²SCAN can be too wide, as four were by 15 to 23% in our tests."], "caution": "Some of these results are doubtful; see the notes after them.", "values": {"gap_slope_with_pressure_meV_per_GPa": 7.1, "gap_slope_with_log_volume_eV": -0.35, "least_direct_gap_slope_with_log_volume_eV": -0.36, "hydrostatic_bulk_modulus_GPa": 49.7}, "structure": {"cell": {"a": 5.938, "c": 7.629}, "sites": [["Rb", "1a", 0, 0, 0], ["K", "2d", "1/3", "2/3", 0.3109], ["Y", "1b", 0, 0, 0.5], ["V", "2d", "1/3", "2/3", 0.755], ["O", "2d", "1/3", "2/3", 0.971], ["O", "6i", 0.1756, 0.8244, 0.6748]], "relaxed_in": "r²SCAN", "starting_structure": "a calculated one from the Materials Project"}, "ground_state": {"method": "r²SCAN", "program": "dft", "energy_above_hull_meV_per_atom": 0, "band_gap_eV": 3.8, "magnetic_order": "none"}, "notes_on_the_results": {"notes": ["With 2% less and more volume (steps of 0.02 in ln V), and the shape and atoms relaxed, the pressure changes by +1.05 and −0.94 GPa, which is a bulk modulus of 49.7 GPa. Each 1% of volume changes a by 0.26% and c by 0.49%.", "The r²SCAN gap changes by +8 meV when squeezed and by −6 meV when stretched, so dE/d ln V is −0.35 eV and dE/dP is 7.1 meV per GPa.", "The least direct gap changes by +8 meV when squeezed and by −7 meV when stretched, so its dE/d ln V is −0.36 eV and its dE/dP is 7.3 meV per GPa.", "A slope of under 1 eV in the volume is within the method's error, so even its sign is unsure."]}, "run_times": {"this_property": ["r²SCAN relaxation in a fixed cell, 7 runs (14 atoms, 240 k-points): from 9 s (4 steps) to 30 s (2 steps) on 16 vCPUs (Intel Xeon), summing to 98 s.", "r²SCAN single point with band energies, 3 runs (14 atoms, bands at 36 k-points): from 6 s (48 k-points) to 6 s (36 k-points) on 4 vCPUs (AMD EPYC), summing to 18 s.", "Together these used 27 vCPU-minutes."]}}